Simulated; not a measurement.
{"formula": "Mn2Fe", "space_group": "Cmcm", "property": "electric field gradients and quadrupole couplings", "method": {"name": "r²SCAN", "program": "dft", "known_error": "In our tests on 74 crystals, none a known magnet or with a U, 83 quadrupole couplings lay typically 10% from the measured ones, but small ones can be far off, and in four salts with nearly degenerate d orbitals Fe's Mössbauer splittings were mostly 1.6 to 3 times too large."}, "notes": ["The gradients are for atoms at rest. Vzz is the tensor's principal value of largest size. A coupling is the size of eQVzz/h, for the isotope's tabulated quadrupole moment Q (Stone, IAEA, INDC(NDS)-0833, 2021). A site's number counts its element's sites in the structure's order.", "The gradients are those of the magnetic state, whose order, uneven filling of the orbitals or slight distortion can give a site a gradient or an asymmetry that the structure's symmetry forbids. Where it makes a site's atoms differ, the largest is given. An NQR line leaves out the hyperfine field of that order, which would split it.", "The remaining notes are on the crystal's structure and ground state.", "r²SCAN puts the magnetic metals Cr, Fe and Co too low in energy beside many of their compounds, so one that has been made can seem unstable, most of all where that element is among its competing phases.", "r²SCAN can give a metal moments that are too large, or that the real one lacks, and can choose the wrong order.", "r²SCAN's large moments on Mn made several metals' volumes over 5% too large in our tests."], "caution": "Some of these results are doubtful; see the notes after them.", "structure": {"cell": {"a": 4.215, "b": 12.135, "c": 3.041}, "sites": [["Mn", "4c", 0, 0.0843, 0.25], ["Mn", "4c", 0, 0.7486, 0.25], ["Fe", "4c", 0, 0.422, 0.25]], "relaxed_in": "r²SCAN", "starting_structure": "a calculated one from the Alexandria database"}, "values": {"sites": {"Mn1": {"Vzz_1e21_V_per_m2": -2.38, "asymmetry": 0.37, "Vzz_axis": "along a", "isotope": "55Mn", "quadrupole_coupling_size_MHz": 19.0, "highest_NQR_line_MHz": 5.56}, "Mn2": {"Vzz_1e21_V_per_m2": -0.88, "asymmetry": 0.94, "Vzz_axis": "at 50° to its shortest bond (to Mn)", "isotope": "55Mn", "quadrupole_coupling_size_MHz": 7.06, "highest_NQR_line_MHz": 1.88}, "Fe": {"Vzz_1e21_V_per_m2": 4.23, "asymmetry": 0.64}}}, "ground_state": {"method": "r²SCAN", "program": "dft", "energy_above_hull_meV_per_atom": 39, "magnetic_order": "antiferromagnetic"}, "notes_on_the_results": {"notes": ["By Löwdin's projections, Mn1's d orbitals hold 5.67 electrons, and dxy + dx²−y² − (dxz + dyz)/2 − dz² is −0.02, with z along the axis of Vzz; Mn2's d orbitals hold 5.71 electrons, and dxy + dx²−y² − (dxz + dyz)/2 − dz² is +0.02, with z along the axis of Vzz. These counts move charge from anions to cations, so they compare only between sites with like neighbours, and to about 0.03 electron. A positive imbalance makes Vzz more positive, but uneven p orbitals, which aren't counted, often outweigh it.", "At Fe, a coarser mesh of k-points may change the gradient by up to a quarter, or by 0.04 × 10²¹ V/m² where it is small.", "Where the asymmetry is near 1, Vzz's sign and axis say little.", "The remaining notes are on the crystal's structure and ground state.", "The crystal's relaxation moved far from the starting structure.", "In its magnetic order, a distortion strains the crystal by up to 0.3% and shifts atoms by up to 0.06 Å, which is averaged out in the structure that is given."]}, "run_times": {"this_property": ["r²SCAN single point with electric field gradients, 2 runs (12 atoms, spin-polarised): 36 s (528 k-points) and 1.7 min (1,188 k-points) on 16 vCPUs (AMD EPYC).", "r²SCAN single point (12 atoms, 528 k-points, spin-polarised): 95 s on 16 vCPUs (Intel Xeon).", "Together these used 63 vCPU-minutes."]}}